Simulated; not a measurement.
{"material": "amorphous Ho₀.₉Ge₀.₁O₁.₅₅ on monolayer WSe₂", "family": "amorphous insulators on monolayer channels", "design": {"channel": "WSe2", "host": "Ho", "guest": "Ge", "share": 0.1, "nitrogen": 0}, "what": "one periodic stack of amorphous Ho₀.₉Ge₀.₁O₁.₅₅ and monolayer WSe₂, with two interfaces", "formula": "Ho42W12Ge5H8O77Se24", "method": "A stack is periodic, with one perfect trigonal prismatic sheet of 12 formula units between the two faces of a film of the insulator. The film was melted and quenched alone by the learned potential PET-MAD, with every mass set to 25 u, and four hydrogens on each face, which extra anions balance (two H₂O in an oxide). Restraints kept it within 21 Å, the anions apart, and each hydrogen on an anion near its face. That potential, with D3's dispersion, laid the sheet on the film and set the stack's height. Then r²SCAN+rVV10 relaxed its atoms for up to about eight steps at Γ, and r²SCAN at one other k-point lined up the sheet and the film's middle by the potentials at their atoms. The insulator's edges are medians over 6 cells of the glass alone, which PET-MAD quenched and r²SCAN relaxed. They are from PBE0 with 1/ε∞ of exact exchange, in one snapshot of PET-MAD's zero-point and 300 K vibrations. The sheet is cut from the 2H crystal, as r²SCAN+rVV10 relaxes that. Its edges are the free sheet's in HSE06, each moved as spin–orbit coupling moves r²SCAN's. The code is our DFT code, but for the crystal, the spin–orbit shifts and the glass's ε∞, which are VASP's.", "check_against_measurements": {"summary": "This method failed its check, against 20 barriers for holes by photoemission on MoS₂ and WS₂ of one or more layers. A change of insulator was 1.31 eV off (root mean square), where 0.5 was allowed and predicting no change gives 1.28. The values were 1.0 eV off, and the worst, one each of TiO₂ and ZnO, 2.5 eV. Three changes of channel on silica were 0.95 eV off, against 0.57. Six conduction edges by internal photoemission were from 0.4 eV too low to 1.4 eV too high. These figures are from before hydrogen was tethered to the anions in the melt. The channel's gap, which the barrier for electrons subtracts, is unchecked, as are the density, the permittivity and the bonds.", "properties": {}}, "known_limit": "Where our DFT code holds a lanthanide's 4f shell in the core, it uses pslibrary's PAW files with an added f projector. That projector was set by agreement with VASP, so a repeat in VASP isn't wholly independent.", "caveats": ["The barriers rest on the dipoles of the film's faces, which the potential and the assumed amount of hydrogen set, and the standard errors leave that out. The potential feels no long-range field, and nothing keeps a film unpolarised. So a stack's barriers are for the film's middle, between faces whose own can differ by 2 eV. An insulator that is grown on a sheet may meet it quite differently, and its screening of the sheet's gap isn't included.", "A stack has a gap if r²SCAN gives it over 0.3 eV at its one k-point. The others are averaged in, and the mean is unsound if they are the majority.", "The learned potential treated Ho as Y. DFT has Ho with its 4f shell in the core, so the edges leave out any 4f levels.", "By our own rule, a cell is partly crystallised if its cations' strongest Bragg peak is over half a perfect crystal's. Glassy ones have 0.15 to 0.4 of it, and some lie between.", "The hybrid's gaps of these glasses can miss those of real films by about 2 eV either way. Silica's is 9.9 eV against a measured 8.9 (Afanas'ev and Stesmans, 2000).", "The quick quench leaves defects in some films, such as molecules of water, or silicon with under four anions."], "this_stack": {"electron_barrier_ev": 2.089, "hole_barrier_ev": 1.721, "r2scan_gap_at_one_k_point_ev": 2.024}, "mean_of_all_stacks": {"electron_barrier_ev": 2.484, "hole_barrier_ev": 1.325, "percent_with_a_gap": 100.0}, "partly_crystallised": false, "strongest_bragg_peak_of_the_cations": 0.357, "closest_pair_across_without_hydrogen": {"atoms": "Se–O", "angstrom": 3.06}, "hydrogens_on_no_anion": 0, "quench_ps": 14.7, "structure_from_learned_potential": {"lattice_angstrom": [[11.424, 0.0, 0.0], [-5.712, 9.894, 0.0], [0.0, 0.0, 24.73]], "sites_fractional": [["W", 0.1883, 0.6902, 0.0651], ["Se", 0.8551, 0.3584, 0.9979], ["Se", 0.8574, 0.3578, 0.1315], ["W", 0.3534, 0.0217, 0.0654], ["Se", 0.021, 0.6911, 0.9982], ["Se", 0.0227, 0.6909, 0.133], ["W", 0.1905, 0.1914, 0.0645], ["Se", 0.8556, 0.8564, 0.9982], ["Se", 0.8554, 0.8581, 0.1332], ["W", 0.3552, 0.5229, 0.0651], ["Se", 0.0223, 0.19, 0.997], ["Se", 0.024, 0.1907, 0.1304], ["W", 0.5222, 0.8574, 0.065], ["Se", 0.1898, 0.5243, 0.9974], ["Se", 0.1886, 0.5237, 0.1322], ["W", 0.5212, 0.3578, 0.0658], ["Se", 0.1879, 0.0235, 0.9985], ["Se", 0.1891, 0.0244, 0.1327], ["W", 0.6897, 0.6917, 0.0658], ["Se", 0.3569, 0.3578, 0.9974], ["Se", 0.3549, 0.3571, 0.1327], ["W", 0.8555, 0.0233, 0.0648], ["Se", 0.5236, 0.6901, 0.9984], ["Se", 0.5211, 0.691, 0.1321], ["W", 0.6899, 0.1902, 0.0651], ["Se", 0.3552, 0.856, 0.9978], ["Se", 0.3547, 0.8562, 0.1325], ["W", 0.8557, 0.5249, 0.0655], ["Se", 0.5208, 0.1888, 0.9997], ["Se", 0.5215, 0.189, 0.1319], ["W", 0.0217, 0.8575, 0.0659], ["Se", 0.6885, 0.5245, 0.9988], ["Se", 0.6889, 0.5248, 0.1324], ["W", 0.0231, 0.3577, 0.0641], ["Se", 0.6891, 0.0232, 0.9976], ["Se", 0.6889, 0.0239, 0.1319], ["O", 0.5988, 0.3823, 0.6929], ["O", 0.2704, 0.8746, 0.6045], ["O", 0.7371, 0.8851, 0.7613], ["O", 0.6636, 0.9492, 0.2613], ["O", 0.367, 0.7483, 0.2416], ["O", 0.6866, 0.9715, 0.66], ["O", 0.9088, 0.5098, 0.4614], ["Ge", 0.1477, 0.312, 0.7839], ["Ho", 0.9721, 0.7626, 0.8594], ["O", 0.1871, 0.349, 0.5938], ["Ho", 0.0401, 0.6935, 0.6163], ["O", 0.9506, 0.6328, 0.2834], ["O", 0.304, 0.1616, 0.5943], ["O", 0.6072, 0.3798, 0.472], ["Ho", 0.1601, 0.1729, 0.6506], ["O", 0.2001, 0.3685, 0.7156], ["Ho", 0.5327, 0.0181, 0.7843], ["Ho", 0.2587, 0.7284, 0.8699], ["O", 0.124, 0.4966, 0.2881], ["O", 0.8324, 0.2109, 0.8799], ["O", 0.9567, 0.9183, 0.5134], ["Ho", 0.006, 0.3513, 0.6219], ["O", 0.9541, 0.167, 0.4603], ["O", 0.1996, 0.9073, 0.2842], ["Ho", 0.9474, 0.8214, 0.7084], ["O", 0.7216, 0.6807, 0.5466], ["O", 0.5835, 0.7202, 0.4605], ["O", 0.4923, 0.9083, 0.4533], ["Ho", 0.8527, 0.0334, 0.3104], ["Ho", 0.9441, 0.3421, 0.4126], ["Ho", 0.5824, 0.7585, 0.688], ["Ho", 0.8575, 0.0793, 0.7195], ["O", 0.6321, 0.3512, 0.8944], ["Ho", 0.7568, 0.3556, 0.5231], ["Ho", 0.3486, 0.975, 0.4153], ["Ho", 0.1369, 0.3144, 0.2882], ["O", 0.3287, 0.792, 0.7923], ["O", 0.9245, 0.2216, 0.2462], ["O", 0.7341, 0.0325, 0.55], ["Ho", 0.4373, 0.4234, 0.7298], ["Ho", 0.5805, 0.7062, 0.8279], ["Ho", 0.131, 0.3072, 0.5041], ["Ho", 0.4261, 0.288, 0.5198], ["O", 0.315, 0.3042, 0.2821], ["O", 0.395, 0.6358, 0.8803], ["O", 0.0499, 0.0482, 0.7231], ["Ho", 0.3366, 0.5724, 0.5987], ["Ho", 0.6893, 0.5442, 0.6242], ["O", 0.3745, 0.7402, 0.6708], ["Ho", 0.7885, 0.3841, 0.7134], ["O", 0.2662, 0.7674, 0.3801], ["O", 0.0879, 0.7619, 0.5235], ["Ho", 0.5242, 0.7252, 0.268], ["O", 0.7806, 0.2581, 0.6333], ["O", 0.4554, 0.6261, 0.7562], ["O", 0.456, 0.1518, 0.3645], ["Ho", 0.0106, 0.016, 0.4319], ["Ho", 0.2249, 0.6066, 0.7408], ["O", 0.8706, 0.6006, 0.6784], ["O", 0.3269, 0.2042, 0.7045], ["O", 0.9743, 0.1978, 0.7972], ["O", 0.7314, 0.2201, 0.4481], ["O", 0.5438, 0.7598, 0.5765], ["O", 0.1991, 0.8955, 0.8812], ["O", 0.9968, 0.4435, 0.734], ["Ho", 0.0941, 0.5722, 0.5104], ["O", 0.5855, 0.3398, 0.581], ["Ge", 0.5653, 0.6609, 0.5259], ["O", 0.0481, 0.86, 0.7878], ["Ho", 0.3711, 0.6832, 0.4242], ["O", 0.1504, 0.7552, 0.6995], ["Ge", 0.6969, 0.0863, 0.6113], ["O", 0.3615, 0.0347, 0.5015], ["Ho", 0.8858, 0.6867, 0.4892], ["O", 0.0405, 0.6077, 0.8576], ["O", 0.4055, 0.0044, 0.7089], ["Ho", 0.6846, 0.7164, 0.3831], ["O", 0.2042, 0.1691, 0.4884], ["Ho", 0.1706, 0.9805, 0.5443], ["O", 0.2529, 0.2546, 0.8075], ["O", 0.0327, 0.9072, 0.6232], ["Ho", 0.8128, 0.0096, 0.8484], ["O", 0.9858, 0.2341, 0.3497], ["O", 0.9677, 0.357, 0.5373], ["Ho", 0.7209, 0.0294, 0.4585], ["Ho", 0.2341, 0.0703, 0.7731], ["O", 0.8026, 0.8124, 0.8638], ["Ho", 0.9435, 0.3952, 0.8249], ["O", 0.9464, 0.1273, 0.6344], ["Ho", 0.91, 0.4169, 0.2747], ["O", 0.1702, 0.4621, 0.8166], ["O", 0.7078, 0.3753, 0.2417], ["O", 0.764, 0.4147, 0.8002], ["O", 0.1679, 0.9899, 0.3895], ["Ge", 0.3119, 0.8562, 0.6711], ["Ho", 0.2111, 0.7214, 0.2927], ["Ho", 0.8413, 0.9103, 0.5877], ["O", 0.6008, 0.9185, 0.8457], ["O", 0.7252, 0.1619, 0.7498], ["O", 0.5257, 0.5368, 0.2434], ["Ho", 0.7224, 0.5664, 0.2741], ["O", 0.5346, 0.0575, 0.601], ["O", 0.1627, 0.4733, 0.4467], ["O", 0.316, 0.6777, 0.5195], ["O", 0.7664, 0.7687, 0.6575], ["Ho", 0.6418, 0.3334, 0.3906], ["O", 0.5561, 0.477, 0.8091], ["O", 0.8233, 0.3651, 0.35], ["O", 0.8993, 0.7819, 0.4098], ["O", 0.7918, 0.9515, 0.3924], ["Ho", 0.2773, 0.113, 0.3133], ["Ho", 0.4283, 0.8957, 0.5389], ["Ge", 0.5978, 0.3521, 0.8245], ["O", 0.4888, 0.5464, 0.6536], ["O", 0.7789, 0.7817, 0.2985], ["O", 0.8607, 0.5514, 0.5681], ["O", 0.134, 0.5669, 0.6081], ["Ho", 0.0026, 0.8331, 0.3253], ["O", 0.047, 0.0467, 0.3055], ["O", 0.4874, 0.687, 0.353], ["O", 0.4806, 0.1807, 0.8065], ["Ho", 0.4714, 0.1906, 0.6461], ["O", 0.659, 0.5191, 0.3547], ["O", 0.4275, 0.4924, 0.5309], ["H", 0.9051, 0.1911, 0.2093], ["H", 0.4481, 0.4486, 0.2567], ["H", 0.6099, 0.9894, 0.2519], ["H", 0.6371, 0.3056, 0.2204], ["H", 0.2287, 0.9574, 0.9114], ["H", 0.3325, 0.543, 0.8698], ["H", 0.5504, 0.2935, 0.9144], ["H", 0.7661, 0.2112, 0.9038]]}, "structure_after_r2scan": {"lattice_angstrom": [[11.424, 0.0, 0.0], [-5.712, 9.894, 0.0], [0.0, 0.0, 24.73]], "sites_fractional": [["W", 0.2089, 0.7131, 0.0734], ["Se", 0.8753, 0.3811, 0.0052], ["Se", 0.8772, 0.3804, 0.1402], ["W", 0.3729, 0.0437, 0.0728], ["Se", 0.0403, 0.7122, 0.0063], ["Se", 0.0427, 0.7136, 0.1414], ["W", 0.2104, 0.2138, 0.072], ["Se", 0.8758, 0.8799, 0.0052], ["Se", 0.8754, 0.8809, 0.1411], ["W", 0.375, 0.5459, 0.0726], ["Se", 0.0426, 0.2132, 0.0047], ["Se", 0.0453, 0.2142, 0.1395], ["W", 0.5408, 0.8803, 0.0728], ["Se", 0.2086, 0.5473, 0.0049], ["Se", 0.2088, 0.546, 0.1408], ["W", 0.5413, 0.3811, 0.0732], ["Se", 0.2073, 0.0447, 0.0051], ["Se", 0.2088, 0.0472, 0.1407], ["W", 0.7095, 0.7146, 0.073], ["Se", 0.3765, 0.3808, 0.0044], ["Se", 0.3743, 0.3795, 0.1406], ["W", 0.8761, 0.0467, 0.0726], ["Se", 0.5427, 0.714, 0.0054], ["Se", 0.5414, 0.7139, 0.1399], ["W", 0.7095, 0.2139, 0.0728], ["Se", 0.3744, 0.8785, 0.005], ["Se", 0.3744, 0.8792, 0.1413], ["W", 0.875, 0.5468, 0.0736], ["Se", 0.5404, 0.2121, 0.0066], ["Se", 0.5398, 0.2112, 0.1396], ["W", 0.0414, 0.8798, 0.0735], ["Se", 0.709, 0.5474, 0.0055], ["Se", 0.7086, 0.5482, 0.1405], ["W", 0.0428, 0.3803, 0.0722], ["Se", 0.7084, 0.0466, 0.0053], ["Se", 0.7088, 0.0471, 0.1397], ["O", 0.5997, 0.3896, 0.6843], ["O", 0.2721, 0.8808, 0.6043], ["O", 0.7869, 0.9005, 0.7447], ["O", 0.6503, 0.9411, 0.2642], ["O", 0.3443, 0.7234, 0.246], ["O", 0.6706, 0.9804, 0.6635], ["O", 0.9029, 0.5112, 0.46], ["Ge", 0.1565, 0.3176, 0.7769], ["Ho", 0.9678, 0.7395, 0.8446], ["O", 0.1819, 0.3548, 0.5915], ["Ho", 0.0401, 0.7088, 0.6156], ["O", 0.9382, 0.6246, 0.2847], ["O", 0.307, 0.1671, 0.5879], ["O", 0.5964, 0.3704, 0.4672], ["Ho", 0.1641, 0.1799, 0.6439], ["O", 0.2154, 0.3852, 0.7103], ["Ho", 0.518, 0.9891, 0.7839], ["Ho", 0.2223, 0.6569, 0.8574], ["O", 0.0982, 0.4764, 0.3002], ["O", 0.8531, 0.1805, 0.8785], ["O", 0.9569, 0.9218, 0.508], ["Ho", 0.9982, 0.3533, 0.6213], ["O", 0.939, 0.1635, 0.4647], ["O", 0.1923, 0.8938, 0.2875], ["Ho", 0.9353, 0.8486, 0.7066], ["O", 0.7197, 0.6829, 0.5397], ["O", 0.578, 0.7314, 0.4601], ["O", 0.4813, 0.9065, 0.4511], ["Ho", 0.8415, 0.0178, 0.3114], ["Ho", 0.9394, 0.3322, 0.412], ["Ho", 0.5876, 0.7625, 0.6829], ["Ho", 0.8634, 0.1009, 0.7122], ["O", 0.6409, 0.3357, 0.8884], ["Ho", 0.7495, 0.3594, 0.5193], ["Ho", 0.339, 0.9705, 0.411], ["Ho", 0.1195, 0.2986, 0.2922], ["O", 0.3132, 0.7593, 0.7877], ["O", 0.9071, 0.2123, 0.2539], ["O", 0.7355, 0.0301, 0.55], ["Ho", 0.4453, 0.429, 0.724], ["Ho", 0.5707, 0.6703, 0.8324], ["Ho", 0.1181, 0.3059, 0.505], ["Ho", 0.4208, 0.299, 0.5159], ["O", 0.3001, 0.2957, 0.2819], ["O", 0.3826, 0.6002, 0.8833], ["O", 0.0638, 0.0689, 0.7172], ["Ho", 0.3322, 0.5759, 0.597], ["Ho", 0.6879, 0.5549, 0.6178], ["O", 0.3725, 0.7336, 0.6695], ["Ho", 0.7951, 0.4162, 0.7037], ["O", 0.2544, 0.7592, 0.382], ["O", 0.0872, 0.7662, 0.5232], ["Ho", 0.5112, 0.7185, 0.2726], ["O", 0.7713, 0.2521, 0.6376], ["O", 0.4977, 0.634, 0.7533], ["O", 0.4491, 0.1467, 0.3598], ["Ho", 0.006, 0.0285, 0.4277], ["Ho", 0.1955, 0.5914, 0.7288], ["O", 0.8714, 0.6218, 0.678], ["O", 0.3337, 0.2094, 0.6963], ["O", 0.9859, 0.1977, 0.7888], ["O", 0.7261, 0.2182, 0.4478], ["O", 0.5377, 0.7632, 0.5751], ["O", 0.1642, 0.8143, 0.8882], ["O", 0.9793, 0.4067, 0.7184], ["Ho", 0.0826, 0.5697, 0.5117], ["O", 0.5835, 0.3494, 0.5754], ["Ge", 0.5624, 0.6679, 0.5245], ["O", 0.0581, 0.8739, 0.7821], ["Ho", 0.3621, 0.6802, 0.4264], ["O", 0.1505, 0.7509, 0.6968], ["Ge", 0.689, 0.0845, 0.6089], ["O", 0.347, 0.0269, 0.4954], ["Ho", 0.8898, 0.6946, 0.4865], ["O", 0.0065, 0.5692, 0.837], ["O", 0.4122, 0.0023, 0.7065], ["Ho", 0.6791, 0.7145, 0.3856], ["O", 0.1965, 0.1739, 0.4863], ["Ho", 0.1671, 0.9883, 0.539], ["O", 0.2668, 0.2662, 0.7995], ["O", 0.0361, 0.9237, 0.6192], ["Ho", 0.8061, 0.9857, 0.8294], ["O", 0.997, 0.2053, 0.3603], ["O", 0.9547, 0.3581, 0.5379], ["Ho", 0.7097, 0.025, 0.4593], ["Ho", 0.2399, 0.0794, 0.7639], ["O", 0.7958, 0.7868, 0.8518], ["Ho", 0.911, 0.343, 0.8141], ["O", 0.9456, 0.1299, 0.628], ["Ho", 0.8942, 0.4107, 0.2755], ["O", 0.1554, 0.4591, 0.8083], ["O", 0.6915, 0.3727, 0.2462], ["O", 0.7449, 0.3792, 0.788], ["O", 0.1619, 0.9959, 0.3861], ["Ge", 0.3139, 0.8537, 0.6697], ["Ho", 0.1925, 0.704, 0.2979], ["Ho", 0.8489, 0.9212, 0.581], ["O", 0.5945, 0.8777, 0.8341], ["O", 0.7293, 0.1252, 0.7707], ["O", 0.517, 0.5346, 0.2469], ["Ho", 0.7139, 0.5676, 0.2771], ["O", 0.5368, 0.0696, 0.5889], ["O", 0.1505, 0.4691, 0.4486], ["O", 0.306, 0.676, 0.5191], ["O", 0.7639, 0.7744, 0.6459], ["Ho", 0.6345, 0.3229, 0.3881], ["O", 0.5517, 0.4547, 0.8062], ["O", 0.8111, 0.3355, 0.3488], ["O", 0.8966, 0.7865, 0.4077], ["O", 0.7818, 0.9484, 0.3933], ["Ho", 0.2677, 0.1044, 0.3108], ["Ho", 0.412, 0.8951, 0.535], ["Ge", 0.5883, 0.3266, 0.8198], ["O", 0.49, 0.5516, 0.6477], ["O", 0.7672, 0.7792, 0.3013], ["O", 0.8619, 0.5564, 0.5679], ["O", 0.1273, 0.5704, 0.6101], ["Ho", 0.9965, 0.8309, 0.3255], ["O", 0.0337, 0.0311, 0.2976], ["O", 0.4797, 0.6802, 0.3561], ["O", 0.4657, 0.1543, 0.8058], ["Ho", 0.475, 0.1963, 0.6385], ["O", 0.6589, 0.5173, 0.3569], ["O", 0.4254, 0.4986, 0.5279], ["H", 0.8693, 0.1718, 0.2194], ["H", 0.4378, 0.4459, 0.2586], ["H", 0.6022, 0.9878, 0.2561], ["H", 0.6029, 0.2955, 0.2416], ["H", 0.2196, 0.9, 0.9057], ["H", 0.3363, 0.5035, 0.8886], ["H", 0.566, 0.2765, 0.9113], ["H", 0.797, 0.1748, 0.9086]]}, "definitions": "The barrier for holes is the channel's valence edge less the insulator's, and that for electrons is the insulator's conduction edge less the channel's. By our own rule, the glass's valence edge passes over one filled level for every 20 anions, which in oxides usually puts it 0.2 to 0.7 eV under the highest, and with nitrogen can put it further. Its conduction edge passes over up to as many empty levels that are spread over fewer than ten atoms.", "run_times": ["r²SCAN and HSE06 on the channel in our DFT code, 2 runs (3 to 12 atoms): 24 to 45 s each on 16 vCPUs (AMD EPYC, Intel Xeon).", "melt, quench and vibrations of the glass with PET-MAD, 6 runs (102 atoms): 1,863 to 2,447 s each on 4 vCPUs (AMD EPYC).", "r²SCAN relaxation of the glass in our DFT code, 6 runs (102 atoms): 233 to 535 s each on 16 vCPUs (AMD EPYC, Intel Xeon).", "levels of the glass in our DFT code, once with HSE06 and twice with dielectric-dependent PBE0, 6 runs (102 atoms): 219 to 376 s each on 16 vCPUs (AMD EPYC).", "melt and quench of the film with PET-MAD, 16 runs (132 atoms): 800 to 4,768 s each on 4 vCPUs (AMD EPYC, Intel Xeon).", "relaxation of the sheet on the film with PET-MAD and D3, 16 runs (168 atoms): 391 to 791 s each on 4 vCPUs (AMD EPYC).", "r²SCAN+rVV10 relaxation of the stack in our DFT code, 16 runs (168 atoms): 92 to 549 s each on 16 vCPUs (AMD EPYC, Intel Xeon)."]}